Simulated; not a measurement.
{"formula": "ScTi5Rh6", "space_group": "Cmmm", "property": "relaxed structure and formation energy", "method": {"name": "r²SCAN", "program": "dft", "known_error": "On alloys and other crystals with few anions or none in our tests, it missed measured formation enthalpies by 0.05 eV per atom and volumes by 1.5% on average. Its competing phases and elements may have used any of our builds. Put on one zero, their energies agreed within 0.13 meV per atom in nine of ten, but about one magnetic run in fifty ended in another state."}, "notes": ["A learned potential took the relaxation's first steps, and DFT finished it. No distortion of lower symmetry was looked for, except any that an order of spins or orbitals brings, so the crystal may be unstable against one.", "The hull is built from a list of measured and predicted phases of these elements, in the same method. Most of those were relaxed by a learned potential and then loosely by DFT, which in a few left the potential's cell as it was.", "In our tests the cohesive energies of 22 transition metals missed by 0.4 eV per atom on average, and a compound carries its elements' errors in proportion.", "The states at the Fermi level are averaged over about 0.1 eV.", "A label such as Ti1 counts that element's sites, in the structure's order.", "The formation energy is relative to hcp Sc (ferromagnetic in r²SCAN, unlike the real metal; the moments lower that metal by about 40 meV per Sc atom), ω-Ti (lower in r²SCAN than its usual form) and fcc Rh.", "Our list of phases has no other structure of this formula, so none was compared.", "r²SCAN can give a metal moments that are too large, or that the real one lacks, and can choose the wrong order."], "caution": "Some of these results are doubtful; see the notes after them.", "structure": {"cell": {"a": 4.234, "b": 12.683, "c": 6.772}, "sites": [["Sc", "2a", 0, 0, 0], ["Ti", "2d", 0, 0, 0.5], ["Ti", "4i", 0, 0.3242, 0], ["Ti", "4j", 0, 0.3346, 0.5], ["Rh", "4l", 0, 0.5, 0.2631], ["Rh", "8n", 0, 0.1688, 0.2727]], "relaxed_in": "r²SCAN", "before_relaxation": {"source": "a calculated one from the Alexandria database", "space_group": "Cmmm", "cell": {"a": 4.33, "b": 12.957, "c": 6.553}, "sites": [["Sc", "2a", 0, 0, 0], ["Ti", "2d", 0, 0, 0.5], ["Ti", "4i", 0, 0.3287, 0], ["Ti", "4j", 0, 0.3344, 0.5], ["Rh", "4l", 0, 0.5, 0.2567], ["Rh", "8n", 0, 0.1697, 0.261]]}}, "values": {"formation_energy_eV_per_atom": -0.83, "energy_above_hull_meV_per_atom": 27, "cohesive_energy_eV_per_atom": 5.84, "band_gap_eV": 0.0, "states_at_fermi_level_per_eV_per_atom": 0.65, "unenhanced_sommerfeld_coefficient_mJ_per_K2_per_mol_of_atoms": 1.52, "density_g_per_cm3": 8.24, "volume_Å3_per_atom": 15.15, "magnetic_order": "antiferromagnetic", "kind_of_order_is_decided_in_this_method": false, "net_moment_μB_per_formula_unit": 0.0, "dimensions_of_bonding": 3, "is_polar": false, "nearest_neighbours_Å": {"Ti–Rh": 2.61, "Sc–Rh": 2.77}, "neighbours": {"Sc": "8 Rh (4 at 2.77 and 4 at 2.83 Å) and 6 Ti (4 at 3.07 and 2 at 3.39 Å)", "Ti1": "8 Rh (4 at 2.64 and 4 at 2.66 Å), 4 Ti at 2.98 Å and 2 Sc at 3.39 Å", "Ti2": "8 Rh (2 at 2.70, 4 at 2.81 and 2 at 2.85 Å), 4 Ti (2 at 2.83 and 2 at 3.39 Å) and 2 Sc at 3.07 Å", "Ti3": "8 Rh (2 at 2.61, 4 at 2.62 and 2 at 2.64 Å) and 6 Ti (2 at 2.98, 2 at 3.01 and 2 at 3.39 Å)", "Rh1": "6 Ti (2 at 2.64, 2 at 2.66 and 2 at 2.85 Å), 2 Sc at 2.77 Å and 4 Rh at 3.01 Å", "Rh2": "7 Ti at 2.61 to 2.81 Å, 1 Sc at 2.83 Å and 5 Rh (2 at 2.95, 2 at 3.01 and 1 at 3.08 Å)"}, "lowest_mixture_of_other_formulas": [{"formula": "TiRh", "space_group": "Cmcm", "share_of_atoms": 0.833, "formation_energy_eV_per_atom": -0.814, "structure_is_by_analogy": true}, {"formula": "ScRh", "space_group": "Pm-3m", "share_of_atoms": 0.167, "formation_energy_eV_per_atom": -1.075, "structure_is_from": "the Materials Project"}], "energy_above_that_mixture_meV_per_atom": 27}, "notes_on_the_results": {"notes": ["The magnetic order is undecided, since the lowest states are too close to rank with confidence."]}, "run_times": {"relaxation_and_ground_state": ["The learned potential PET-MAD, first guess at the structure, which DFT may not use (12 atoms): 14 s on 4 vCPUs (AMD EPYC).", "r²SCAN single point, 3 runs (12 atoms): from 10 s (192 k-points, light settings) to 21 s (192 k-points, spin-polarised, light settings) on 4 vCPUs (AMD EPYC), summing to 51 s.", "r²SCAN single point, 10 runs (spin-polarised): from 14 s (24 atoms, 96 k-points, light settings) to 61 s (48 atoms, 48 k-points, light settings) on 16 vCPUs (AMD EPYC), summing to 4.6 min.", "r²SCAN relaxation, 2 runs (spin-polarised): 45 s (12 atoms, 192 k-points, 7 steps) and 79 s (24 atoms, 240 k-points, 5 steps) on 16 vCPUs (AMD EPYC).", "r²SCAN single point (12 atoms, 192 k-points, spin-polarised, light settings): 3.8 min on 4 vCPUs (AMD EPYC).", "r²SCAN single point, 3 runs (24 atoms, 96 k-points, spin-polarised, light settings): 45 to 60 s each on 16 vCPUs (AMD EPYC), summing to 2.6 min.", "r²SCAN single point with band energies (24 atoms, 240 k-points, bands at 120 k-points, spin-polarised): 87 s on 16 vCPUs (AMD EPYC).", "Together these used 3.2 vCPU-hours."]}}